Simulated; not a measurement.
{"formula": "Sr2Nb2O7", "space_group": "Cmc2_1", "property": "relaxed structure and ground state", "method": {"name": "r²SCAN", "program": "dft", "in_general": "The crystal is relaxed with density functional theory in a plane-wave PAW code, using r²SCAN, a meta-GGA functional, with spin. DFT starts from a learned potential's guess (PET-MAD or PET-OMat) where that lies near the starting structure, and from the starting structure too where the guess goes far. A few collinear magnetic orders are tried wherever a moment survives, and the relaxation keeps the starting symmetry unless such an order lowers it. All this is at 0 K, for perfectly ordered crystals, without zero-point energy, spin–orbit coupling, a Hubbard U or long-range dispersion forces."}, "values": {"volume_Å3_per_atom": 13.88, "density_g_per_cm3": 5.15, "formation_energy_eV_per_atom": -3.201, "cohesive_energy_eV_per_atom": 6.5, "band_gap_eV": 3.21, "least_direct_gap_eV": 3.4, "magnetic_order": "none"}, "structure": {"cell": {"a": 3.961, "b": 26.878, "c": 5.736}, "sites": [["Sr", "4a", 0, 0.0515, 0], ["Sr", "4a", 0, 0.2078, 0.4339], ["Nb", "4a", 0, 0.3383, 0.4677], ["Nb", "4a", 0, 0.4418, 0.9989], ["O", "4a", 0, 0.0486, 0.5266], ["O", "4a", 0, 0.1508, 0.0029], ["O", "4a", 0, 0.2855, 0.6798], ["O", "4a", 0, 0.3001, 0.2057], ["O", "4a", 0, 0.3895, 0.7949], ["O", "4a", 0, 0.4073, 0.3028], ["O", "4a", 0, 0.4923, 0.7522]], "relaxed_in": "r²SCAN", "starting_structure": "a measured one from the Crystallography Open Database", "before_relaxation": {"space_group": "Cmc2_1", "cell": {"a": 3.933, "b": 26.726, "c": 5.683}, "sites": [["Sr", "4a", 0, 0.0516, 0], ["Sr", "4a", 0, 0.2059, 0.437], ["Nb", "4a", 0, 0.3381, 0.4685], ["Nb", "4a", 0, 0.4423, 0.9971], ["O", "4a", 0, 0.05, 0.5283], ["O", "4a", 0, 0.15, 0.0103], ["O", "4a", 0, 0.287, 0.6873], ["O", "4a", 0, 0.299, 0.2033], ["O", "4a", 0, 0.387, 0.8023], ["O", "4a", 0, 0.408, 0.2983], ["O", "4a", 0, 0.493, 0.7493]]}}, "measured": ["Measured at an unlisted temperature: a = 3.933 Å, b = 26.726 Å and c = 5.683 Å (Ishizawa et al., Acta Crystallographica B 31, 1912, 1975; COD 2106522). The relaxed volume is 2.2% larger. In the measured cell, the relaxed fractional coordinates put every atom within 0.08 Å of its measured place."], "notes_on_the_results": {"notes": ["Relaxed Sr₂Nb₂O₇: space group Cmc2_1, 22 atoms in the primitive cell, 13.88 Å³ per atom, 5.15 g/cm³", "Neighbours: Sr1 has 12 O at 2.54 to 3.05 Å [SrO₁₂ cuboctahedron]. Sr2 has 9 O (7 at 2.47 to 2.91 and 2 at 3.38 Å) [1 more O at 3.60 Å]. Nb1 has 6 O at 1.82 to 2.33 Å [NbO₆ octahedron, uneven bonds, angles 80 to 99°]. Nb2 has 6 O (5 at 1.83 to 2.00 and 1 at 2.29 Å) [NbO₆ octahedron, uneven bonds, angles 79 to 102°]. O1 has 2 Nb at 2.00 Å (163° apart) and 3 Sr (1 at 2.70, 1 at 2.72 and 1 at 3.02 Å). O2 has 2 Nb at 2.01 Å (160° apart) and 2 Sr at 2.67 and 2.91 Å. O3 and O4 have 1 Nb at 1.82 to 1.87 Å and 3 Sr at 2.47 to 2.80 Å. O5 has 2 Nb at 1.83 and 2.33 Å (166° apart) and 4 Sr (2 at 3.05 and 2 at 3.38 Å). O6 has 2 Nb at 1.98 and 2.08 Å (145° apart) and 2 Sr at 2.54 Å. O7 has 2 Nb at 1.96 and 2.29 Å (173° apart) and 4 Sr (2 at 2.72 and 2 at 2.91 Å). The shortest Sr–Nb distance is 3.48 Å, Nb–Nb 3.87 Å and Sr–Sr 3.96 Å.", "Formation energy: −3.201 eV per atom, from fcc Sr (space group Fm-3m, ferromagnetic in r²SCAN, unlike the real metal; the moments lower it by about 8 meV per atom), bcc Nb (space group Im-3m) and O₂ molecules.", "Magnetism: no moments survive from a start with parallel spins.", "Band gap (r²SCAN): 3.21 eV, indirect, from the zone-boundary point k = (0.5, 0.5, 0) to Γ. The least direct gap is 3.40 eV, at Γ. Here k is in the reciprocal axes of the conventional cell."]}, "run_times": {"this_calculation": ["r²SCAN single point, 2 runs (22 atoms): 18 s (40 k-points, spin-polarised) and 28 s (160 k-points) on 4 vCPUs (AMD EPYC).", "r²SCAN relaxation (22 atoms, 40 k-points, 8 steps): 25 s on 4 vCPUs (AMD EPYC 9R45).", "r²SCAN single point with band energies, 2 runs (22 atoms, 40 k-points): 15 s (bands at 10 k-points) and 38 s (bands at 62 k-points) on 4 vCPUs (Intel Xeon 6975P-C).", "Together these used 8.3 vCPU-minutes."]}}